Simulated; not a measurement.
{"formula": "SrNiSn2", "space_group": "R-3m", "property": "orbital make-up of the electronic states", "method": {"name": "r²SCAN, with Löwdin's projections of the states", "program": "our DFT code", "known_error": "In our tests on 61 crystals, our DFT code and VASP agreed within 0.05 eV on a centre and 1 point on a share nine times in ten, but another choice of orbitals often changes a share by 10 to 60% of itself, and typically moves a centre by 0.1 eV, or by 0.3 for an early metal's d and 0.7 for a metal's p."}, "notes": ["Our DFT code projects the states on free atoms' orbitals, made orthogonal by Löwdin's method, and our own script averages over energy, so counts and shares are approximate.", "A shell's centre is the mean energy of the middle 80% of its filled states, over all its element's atoms, and its marks are the means around their 10% and 90% points. Its count includes its share of the bonds, so a formally empty shell has one too.", "Energies are from the Fermi level, and states are counted down to −12 eV, or −17 for Sn 5s and Sn 5p. A shell may have gaps between its marks, so its centre is a mean and needn't be a level. Weight in a distant band can pull a mark far out, and the centre too.", "Densities of states are of both spins, and are converged to about 5%, except beside narrow peaks and in dips. Those at the Fermi level are averaged over about 0.1 eV, so beside a steep edge they take in its tail.", "The rest of the states lies in shells that aren't named, such as most elements' outer s, or in no orbital, as between the atoms. Most metals' empty p shells aren't projected on, so their neighbours' counts and shares take in part of that weight.", "The empty d shell of Sr is projected on for the shares, and not for the counts.", "The d shell of Sr is wide enough to take in part of the neighbours' states, so its weight at the Fermi level can be too high.", "These states are calculated without spin–orbit coupling, which would split Sn 5p."], "structure": {"cell": {"a": 4.326, "c": 18.583}, "sites": [["Sr", "3a", 0, 0, 0], ["Ni", "3b", 0, 0, 0.5], ["Sn", "6c", 0, 0, 0.2135]], "relaxed_in": "r²SCAN", "starting_structure": "a calculated one from the Alexandria database"}, "values": {"filled_shells": {"Ni 3d": {"electrons_per_atom": 9.0, "centre_eV": -1.61, "lower_mark_eV": -2.8, "upper_mark_eV": -0.8}, "Sn 5s": {"electrons_per_atom": 1.5, "centre_eV": -7.4, "lower_mark_eV": -9.9, "upper_mark_eV": -3.3}, "Sn 5p": {"electrons_per_atom": 3.1, "centre_eV": -2.71, "lower_mark_eV": -6.4, "upper_mark_eV": -0.6}}, "states_at_the_fermi_level_per_eV_per_atom": 0.35, "mean_states_per_eV_per_atom_in_ranges_from_the_fermi_level": {"−1.5 to 0 eV": 0.98, "−0.3 to 0 eV": 0.38, "0 to 0.3 eV": 0.33, "0 to 1.5 eV": 0.29}, "shares_at_the_fermi_level_percent": {"Sn 5p": 42, "Sr 4d": 25, "Ni 3d": 24, "Sn 5s": 2, "the rest": 6}, "states_at_the_fermi_level_per_eV_per_atom_of_its_element": {"Sr 4d": 0.35, "Ni 3d": 0.34, "Sn 5s": 0.016, "Sn 5p": 0.29}}, "ground_state": {"method": "r²SCAN", "program": "our DFT code", "energy_above_hull_meV_per_atom": 46, "magnetic_order": "none"}, "notes_on_the_results": {"notes": ["Within 1.5 eV of the Fermi level the density of states, per eV and atom and averaged over about 0.1 eV, is highest (3.12) at the lower end of that range. Within 1.5 eV of the Fermi level it is lowest (0.24) at +1.05 eV.", "The remaining notes are on the crystal's structure and ground state.", "The crystal lies 46 meV per atom above another structure of this formula, one from the Materials Project in space group Cmcm."]}, "run_times": {"this_property": ["Our DFT code, r²SCAN single point with density of states, 2 runs (4 atoms, 10×10×10 k-mesh, 18×18×18 k-mesh for the density of states): 14 to 22 s each on 16 vCPUs (Intel Xeon).", "Of these, the runs added for the analysis of the shells (methods run: r²SCAN) used 5.9 vCPU-minutes.", "Of these, the runs added for the analysis of the Fermi level (methods run: r²SCAN) used 3.7 vCPU-minutes.", "A calculation may also rest on runs that weren't added for it."]}}